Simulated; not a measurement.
{"molecule": "CoCl2(OH)", "what": "How dichloro(hydroxo)cobalt ionises, takes up an electron and breaks into ions, in the gas", "formula": "HCl2CoO", "ligands": {"OH": "hydroxo"}, "about": "Each species is calculated as one molecule in vacuum, in its lowest form found. Molecules are chosen to fill series, and some have never been made.", "series": ["The ions of MCl2(OH), in the gas", "The ions of CoCl2X, in the gas", "The ions of CoClₙ(OH), in the gas", "Ions by the loss of Cl from MCl2(OH), in the gas", "Ions by the loss of Cl from CoCl2X, in the gas", "Ions by the loss of OH from MCl2(OH), in the gas", "Ions by the loss of X from CoCl2X, in the gas", "Ions by the loss of OH from CoClₙ(OH), in the gas"], "method": {"program": "PySCF 2.15.1, with density fitting. Our own code converges most of its orbitals, by direct minimisation, moves the atoms, and does some of its sums in a faster order.", "structures": "Relaxed in ωB97X-D3(BJ) and def2-TZVP (def2-SVP on C and H past 12 atoms), with core potentials beyond Kr, and with diffuse s and p functions for an anion. Differences of its forces gave the harmonic vibrations. Hirshfeld's charges and spins rest on spherical, spin-restricted Hartree–Fock atoms in their ground configurations, with fractional fillings.", "search": "A neutral's shapes, conformers and spins were searched with the learned potential OrbMol-v2, and then with DFT. Each ion was relaxed in its likely spins, first in def2-SVP, from the neutral's structure, from forms that the potential proposed and, with up to 8 atoms, from stretched and bent ones. It's the lowest form that any start reached, even if its bonds changed. Other isomers weren't searched for, and may lie lower.", "energies": "Differences of single points on those structures, with all electrons and scalar relativity (X2C), in x2c-TZVPPall with diffuse s, p and d functions (on H, x2c-TZVPall with a diffuse s). Each electronic state is the lowest found in ωB97X-D3(BJ), and the other methods start from it. Open shells are unrestricted, and so is a singlet where that was found to lower it. The main method is ωB97M-V, whose VV10 term is added after convergence, and B2GP-PLYP is a double hybrid. Each species has the spin that is lowest in ωB97M-V, unless all three other functionals put another lower. PBE0, and r²SCAN more so, tend to spread a hole or an extra electron too widely, which makes such ions too stable. An anion counts only if it holds its electron, in ωB97M-V and at its own structure, since the energy of one that doesn't depends on the basis.", "CCSD(T)": "On BHandHLYP's determinant of the same state, in x2c-QZVPPall with diffuse s to f functions (on H, x2c-TZVPPall with diffuse s and p). The empty orbitals are cut to the natural ones with fillings over about 10⁻⁴, and MP2 adds the rest. The valence is correlated, with the outer core of groups 1 to 12 and the filled d shell of groups 13 and 14. It isn't extrapolated to a complete basis.", "shared_terms": "Every method's value includes the same spin–orbit shift, from two-component X2C with Boettger's screening, in a split-valence basis, with 30% exact and 70% non-collinear Slater exchange, whose spin part is scaled where a transition metal's spin would otherwise change. In tests that scaling itself lowered a state by up to 0.14 eV (2% of an ionisation energy), and which states had it isn't recorded. The shift can also miss much of a degenerate level's lowering, which matters most in small radicals of heavy metals. Adiabatic values and thresholds are for 0 K, with the same unscaled zero-point energies. Vertical ones have none. An affinity is positive where the anion lies below the neutral.", "neutrals_whose_search_was_refined_in_PBE0-D3(BJ)_in_dft": ["CoCl2", "OH"]}, "checks_against_measurements": ["On 24 measured vertical ionisation energies of transition metals' compounds (d⁰ and d¹⁰ halides and oxides, metallocenes and two carbonyls), ωB97M-V is off by a mean of 0.22 eV (2.3%), which passes the limit of 5% that was set beforehand, as do its trends. It had no case like this one, so this counts as unchecked.", "On 23 measured adiabatic ionisation energies of transition metals' compounds (small oxides, carbonyls, Cp compounds and three monofluorides), ωB97M-V is off by a mean of 0.22 eV (2.9%), which passes the limit of 5% that was set beforehand, as do its trends. It had no case like this one, so this counts as unchecked.", "On 36 measured adiabatic electron affinities of transition metals' compounds (mostly oxides and carbonyls, with only two halides), ωB97M-V is off by a mean of 0.20 eV (9.8%), which passes the limit of 12% that was set beforehand, as do its trends. It had no case like this one, so this counts as unchecked.", "On 14 measured vertical detachment energies (two thirds of them of metal halides' closed-shell anions), ωB97M-V is off by a mean of 0.13 eV (2.7%), but that is too few to judge. It gave no value for 1 more. Its mean signed error is -2.0%, and its largest is 0.22 eV. Its differences between related molecules are 17% off, and 5 of the 5 that are clearly not zero have the right sign. The other methods' mean errors are PBE0-D3(BJ) 11.1% on 14, r²SCAN-D4 15.0% on 14, B2GP-PLYP-D3(BJ) 5.4% on 14, CCSD(T) 1.2% on 14.", "On 16 measured thresholds of dissociative ionisation (of halomethanes, three hydrides and three carbonyls), ωB97M-V is off by a mean of 0.25 eV (2.1%), which passes the limit of 3% that was set beforehand, as do its trends. It had no case like this one, so this counts as unchecked.", "Vertical affinities and the other thresholds have no check of their own."], "check_of_the_search": "120 of these molecules, of up to 25 atoms, were drawn at random and calculated again from other starts, with twice the search. Of 63 main-group ones, 59 kept their ionisation energies and adiabatic affinity within 0.05 eV (about 0.5% of an ionisation energy), and in 1 a value changed by over 0.2 eV or only one search found the ion. Of 57 with a transition metal, 54 kept their ionisation energies and adiabatic affinity within 0.05 eV (about 0.5% of an ionisation energy), and in none a value changed by over 0.2 eV or only one search found the ion.", "check_in_a_second_code": "Psi4 1.11 repeated ωB97M-V's single points for 56 small molecules drawn at random, from its own first guess and with no search for the electronic state. Of 99 adiabatic ionisation energies and affinities, 88 agree within 0.02 eV (about 0.2% of an ionisation energy, or 1% of an affinity), and 9 differ by over 0.1 eV. In 8 of those Psi4's total energies are the higher, as they would be if it stopped in a higher state. The median difference is 0.3 meV. ", "doubts": ["Some of these results are doubtful; see the notes after them."], "ionisation": {"vertical_ionisation_energy": {"eV": {"ωB97M-V": 11.13, "PBE0-D3(BJ)": 10.8, "r²SCAN-D4": 10.39, "B2GP-PLYP-D3(BJ)": 11.35, "CCSD(T)": 11.07}, "agreement": "They agree on its sign, and span 0.96 eV (9% of ωB97M-V's).", "of_which_eV": {"spin–orbit": 0.0}}, "adiabatic_ionisation_energy": {"the_ion_is": "rearranged", "eV": {"ωB97M-V": 10.35, "PBE0-D3(BJ)": 10.6, "r²SCAN-D4": 11.32, "B2GP-PLYP-D3(BJ)": 10.45, "CCSD(T)": 10.7}, "agreement": "They agree on its sign, and span 0.97 eV (9% of ωB97M-V's).", "of_which_eV": {"zero-point": 0.02, "spin–orbit": -0.01}}, "the_ion's_relaxation_from_the_neutral's_structure_in_ωB97M-V_eV": -0.78, "the_orbital_that_is_emptied_in_ωB97M-V": {"percent_on": {"Co 3d": 91, "Co 4s": 6}, "rms_radius_Å": 0.8, "without_that_electron_it_is_a": "sextet"}, "notes": ["CoCl2(OH)⁺ has 1 new Cl–O contact at a bonding distance (1.69 Å).", "A spectrum is unlikely to show the adiabatic value, since that form is so unlike the neutral, and a barrier may lie between them.", "In the search's def2-SVP, the lowest form with the neutral's bonds is a sextet 0.7 eV higher, which may not be a minimum."]}, "attachment": {"vertical_electron_affinity": {"eV": {"ωB97M-V": 3.6, "PBE0-D3(BJ)": 3.35, "r²SCAN-D4": 2.91, "B2GP-PLYP-D3(BJ)": 3.59, "CCSD(T)": 3.51}, "agreement": "They agree on its sign, and span 0.69 eV (19% of ωB97M-V's).", "of_which_eV": {"spin–orbit": 0.0}}, "adiabatic_electron_affinity": {"eV": {"ωB97M-V": 3.97, "PBE0-D3(BJ)": 3.67, "r²SCAN-D4": 3.17, "B2GP-PLYP-D3(BJ)": 3.96, "CCSD(T)": 3.79}, "agreement": "They agree on its sign, and span 0.80 eV (20% of ωB97M-V's).", "of_which_eV": {"zero-point": 0.03, "spin–orbit": 0.01}}, "anion's_vertical_detachment_energy": {"eV": {"ωB97M-V": 4.47, "PBE0-D3(BJ)": 4.17, "r²SCAN-D4": 3.65, "B2GP-PLYP-D3(BJ)": 4.44, "CCSD(T)": 4.38}, "agreement": "They agree on its sign, and span 0.82 eV (18% of ωB97M-V's).", "of_which_eV": {"spin–orbit": 0.01}}, "the_ion's_relaxation_from_the_neutral's_structure_in_ωB97M-V_eV": -0.33, "the_extra_electron's_orbital_in_the_relaxed_anion_in_ωB97M-V": {"percent_on": {"Co 3d": 91, "Cl 3p": 5}, "rms_radius_Å": 1.0, "without_that_electron_it_is_a": "quintet"}}, "breaking": {"a_threshold_is": "The least energy that an electron has to bring, for two parts at rest in their lowest forms. An ion can appear later than that, since no barrier or rate of breaking is calculated, and attachment happens only at the molecule's resonances, which aren't calculated either. A negative threshold means that the step gives out energy. To break a bond into neutrals or an ion pair, an electron usually has to excite the molecule first, which can take several eV more than the energy given. Only the breaks that are listed were calculated, and another, such as one within a ligand or the loss of H2 or HX, may need less.", "breaks": [{"parts": [{"species": "CoCl(OH)", "name": "chloro(hydroxo)cobalt", "spins": {"CoCl(OH)": "quartet", "CoCl(OH)⁺": "quintet", "CoCl(OH)⁻": "triplet"}, "in_ωB97M-V_eV": {"adiabatic ionisation energy": 10.17, "adiabatic electron affinity": 1.87}}, {"species": "Cl", "name": "chlorine atom", "spins": {"Cl": "doublet", "Cl⁺": "triplet", "Cl⁻": "singlet"}, "in_ωB97M-V_eV": {"adiabatic ionisation energy": 12.99, "adiabatic electron affinity": 3.59}}], "thresholds": [{"bond dissociation energy at 0 K": "CoCl2(OH) → CoCl(OH) + Cl", "eV": {"ωB97M-V": 1.84, "PBE0-D3(BJ)": 2.14, "r²SCAN-D4": 2.67, "B2GP-PLYP-D3(BJ)": 1.82, "CCSD(T)": 2.05}, "agreement": "They agree on its sign, and span 0.85 eV (46% of ωB97M-V's).", "of_which_eV": {"zero-point": -0.06, "spin–orbit": -0.05}}, {"dissociative ionisation": "e⁻ + CoCl2(OH) → CoCl(OH)⁺ + Cl + 2 e⁻", "eV": {"ωB97M-V": 12.01, "PBE0-D3(BJ)": 11.94, "r²SCAN-D4": 12.13, "B2GP-PLYP-D3(BJ)": 11.85, "CCSD(T)": 12.05}, "agreement": "They agree on its sign, and span 0.28 eV (2% of ωB97M-V's).", "of_which_eV": {"zero-point": -0.06, "spin–orbit": -0.04}, "dissociation_energy_of_CoCl2(OH)⁺_into_these_in_ωB97M-V_eV": 1.66}, {"dissociative ionisation": "e⁻ + CoCl2(OH) → CoCl(OH) + Cl⁺ + 2 e⁻", "eV": {"ωB97M-V": 14.83, "PBE0-D3(BJ)": 15.11, "r²SCAN-D4": 15.7, "B2GP-PLYP-D3(BJ)": 14.7, "CCSD(T)": 14.95}, "agreement": "They agree on its sign, and span 1.00 eV (7% of ωB97M-V's).", "of_which_eV": {"zero-point": -0.06, "spin–orbit": -0.02}, "dissociation_energy_of_CoCl2(OH)⁺_into_these_in_ωB97M-V_eV": 4.47}, {"dissociative attachment": "e⁻ + CoCl2(OH) → CoCl(OH)⁻ + Cl", "eV": {"ωB97M-V": -0.03, "PBE0-D3(BJ)": 0.35, "r²SCAN-D4": 0.76, "B2GP-PLYP-D3(BJ)": 0.08, "CCSD(T)": 0.18}, "agreement": "They leave its sign open, as one is within 0.05 eV of zero, and span 0.79 eV.", "of_which_eV": {"zero-point": -0.07, "spin–orbit": -0.05}, "dissociation_energy_of_CoCl2(OH)⁻_into_these_in_ωB97M-V_eV": 3.94}, {"dissociative attachment": "e⁻ + CoCl2(OH) → CoCl(OH) + Cl⁻", "eV": {"ωB97M-V": -1.75, "PBE0-D3(BJ)": -1.38, "r²SCAN-D4": -0.9, "B2GP-PLYP-D3(BJ)": -1.69, "CCSD(T)": -1.47}, "agreement": "They agree on its sign, and span 0.85 eV (49% of ωB97M-V's).", "of_which_eV": {"zero-point": -0.06, "spin–orbit": -0.01}, "dissociation_energy_of_CoCl2(OH)⁻_into_these_in_ωB97M-V_eV": 2.22}, {"ion pair": "e⁻ + CoCl2(OH) → CoCl(OH)⁺ + Cl⁻ + e⁻", "eV": {"ωB97M-V": 8.43, "PBE0-D3(BJ)": 8.42, "r²SCAN-D4": 8.55, "B2GP-PLYP-D3(BJ)": 8.34, "CCSD(T)": 8.52}, "agreement": "They agree on its sign, and span 0.21 eV (2% of ωB97M-V's).", "of_which_eV": {"zero-point": -0.06, "spin–orbit": 0.0}}]}, {"parts": [{"species": "CoCl2", "name": "cobalt dichloride", "spins": {"CoCl2": "quartet", "CoCl2⁺": "quintet", "CoCl2⁻": "triplet"}, "in_ωB97M-V_eV": {"adiabatic ionisation energy": 10.82, "adiabatic electron affinity": 2.53}}, {"species": "OH", "name": "hydroxyl radical", "spins": {"OH": "doublet", "OH⁺": "triplet", "OH⁻": "singlet"}, "in_ωB97M-V_eV": {"adiabatic ionisation energy": 12.98, "adiabatic electron affinity": 1.7}}], "thresholds": [{"bond dissociation energy at 0 K": "CoCl2(OH) → CoCl2 + OH", "eV": {"ωB97M-V": 1.72, "PBE0-D3(BJ)": 1.95, "r²SCAN-D4": 2.51, "B2GP-PLYP-D3(BJ)": 1.75, "CCSD(T)": 2.03}, "agreement": "They agree on its sign, and span 0.79 eV (46% of ωB97M-V's).", "of_which_eV": {"zero-point": -0.13, "spin–orbit": -0.01}}, {"dissociative ionisation": "e⁻ + CoCl2(OH) → CoCl2⁺ + OH + 2 e⁻", "eV": {"ωB97M-V": 12.54, "PBE0-D3(BJ)": 12.34, "r²SCAN-D4": 12.47, "B2GP-PLYP-D3(BJ)": 12.37, "CCSD(T)": 12.64}, "agreement": "They agree on its sign, and span 0.30 eV (2% of ωB97M-V's).", "of_which_eV": {"zero-point": -0.12, "spin–orbit": 0.0}, "dissociation_energy_of_CoCl2(OH)⁺_into_these_in_ωB97M-V_eV": 2.19}, {"dissociative ionisation": "e⁻ + CoCl2(OH) → CoCl2 + OH⁺ + 2 e⁻", "eV": {"ωB97M-V": 14.7, "PBE0-D3(BJ)": 14.91, "r²SCAN-D4": 15.5, "B2GP-PLYP-D3(BJ)": 14.68, "CCSD(T)": 14.95}, "agreement": "They agree on its sign, and span 0.82 eV (6% of ωB97M-V's).", "of_which_eV": {"zero-point": -0.17, "spin–orbit": -0.01}, "dissociation_energy_of_CoCl2(OH)⁺_into_these_in_ωB97M-V_eV": 4.34}, {"dissociative attachment": "e⁻ + CoCl2(OH) → CoCl2⁻ + OH", "eV": {"ωB97M-V": -0.81, "PBE0-D3(BJ)": -0.47, "r²SCAN-D4": -0.01, "B2GP-PLYP-D3(BJ)": -0.94, "CCSD(T)": -0.45}, "agreement": "They leave its sign open, as one is within 0.05 eV of zero, and span 0.93 eV (115% of ωB97M-V's).", "of_which_eV": {"zero-point": -0.13, "spin–orbit": -0.01}, "dissociation_energy_of_CoCl2(OH)⁻_into_these_in_ωB97M-V_eV": 3.16}, {"dissociative attachment": "e⁻ + CoCl2(OH) → CoCl2 + OH⁻", "eV": {"ωB97M-V": 0.02, "PBE0-D3(BJ)": 0.37, "r²SCAN-D4": 0.89, "B2GP-PLYP-D3(BJ)": 0.01, "CCSD(T)": 0.25}, "agreement": "They leave its sign open, as one is within 0.05 eV of zero, and span 0.88 eV.", "of_which_eV": {"zero-point": -0.12, "spin–orbit": -0.01}, "dissociation_energy_of_CoCl2(OH)⁻_into_these_in_ωB97M-V_eV": 3.98}, {"ion pair": "e⁻ + CoCl2(OH) → CoCl2⁺ + OH⁻ + e⁻", "eV": {"ωB97M-V": 10.84, "PBE0-D3(BJ)": 10.76, "r²SCAN-D4": 10.86, "B2GP-PLYP-D3(BJ)": 10.64, "CCSD(T)": 10.86}, "agreement": "They agree on its sign, and span 0.22 eV (2% of ωB97M-V's).", "of_which_eV": {"zero-point": -0.12, "spin–orbit": 0.0}}]}], "notes": ["In ωB97M-V the lowest dissociative ionisation here is e⁻ + CoCl2(OH) → CoCl(OH)⁺ + Cl + 2 e⁻, at 12.01 eV. It's the lowest in the other methods too.", "In ωB97M-V the lowest dissociative attachment here is e⁻ + CoCl2(OH) → CoCl(OH) + Cl⁻, at -1.75 eV. It's the lowest in the other methods too."]}, "structures": [{"species": "CoCl2(OH)", "spin": "quintet", "⟨S²⟩_in_ωB97M-V": 6.02, "spins_relaxed": ["singlet", "triplet", "quintet"], "starts_relaxed": {"by the learned potential": 58, "by DFT": 15}, "in_ωB97X-D3(BJ)": {"parts": [{"part": "Co", "count": 1, "Hirshfeld_charge_e": 0.47, "Hirshfeld_spin": 2.95}, {"part": "Cl", "count": 2, "distances_Å": {"Co–Cl": 2.099}, "Hirshfeld_charge_e": -0.18, "Hirshfeld_spin": 0.32}, {"part": "OH", "count": 1, "distances_Å": {"Co–O": 1.741}, "Hirshfeld_charge_e": -0.11, "Hirshfeld_spin": 0.41}], "angles_degrees": {"Cl–Co–Cl": [120], "Cl–Co–O": [119, 120]}, "zero_point_energy_eV": 0.421, "harmonic_wavenumbers_cm⁻¹": "106 128 148 335 398 462 593 748 3868", "atoms_Å": "Co 0.000 0.000 0.000; Cl -1.724 -0.334 -1.149; Cl -0.146 0.856 1.908; O 1.556 -0.438 -0.647; H 1.664 -0.830 -1.521"}}, {"species": "CoCl2(OH)⁺", "spin": "quartet", "⟨S²⟩_in_ωB97M-V": 3.76, "spins_relaxed": ["doublet", "quartet", "sextet"], "starts_relaxed": {"by the learned potential": 62, "by DFT": 17}, "in_ωB97X-D3(BJ)": {"parts": [{"part": "Co", "count": 1, "Hirshfeld_charge_e": 0.71, "Hirshfeld_spin": 2.75}, {"part": "Cl", "count": 1, "distances_Å": {"Co–Cl": 2.054}, "Hirshfeld_charge_e": -0.09, "Hirshfeld_spin": 0.21}, {"part": "Cl", "count": 1, "distances_Å": {"Co–Cl": 3.139}, "Hirshfeld_charge_e": 0.23, "Hirshfeld_spin": 0.01}, {"part": "OH", "count": 1, "distances_Å": {"Co–O": 1.962}, "Hirshfeld_charge_e": 0.15, "Hirshfeld_spin": 0.04}], "angles_degrees": {"Cl–Co–Cl": [154], "Cl–Co–O": [28, 177]}, "zero_point_energy_eV": 0.441, "harmonic_wavenumbers_cm⁻¹": "44 54 125 165 380 520 801 1282 3751", "atoms_Å": "Co 0.000 0.000 0.000; Cl 1.906 -0.752 0.149; Cl -3.129 -0.182 0.172; O -1.786 0.797 -0.159; H -2.099 1.683 -0.404"}}, {"species": "CoCl2(OH)⁻", "spin": "quartet", "⟨S²⟩_in_ωB97M-V": 3.76, "spins_relaxed": ["doublet", "quartet"], "starts_relaxed": {"by the learned potential": 30, "by DFT": 8}, "in_ωB97X-D3(BJ)": {"parts": [{"part": "Co", "count": 1, "Hirshfeld_charge_e": 0.27, "Hirshfeld_spin": 2.67}, {"part": "Cl", "count": 2, "distances_Å": {"Co–Cl": 2.25}, "Hirshfeld_charge_e": -0.45, "Hirshfeld_spin": 0.09}, {"part": "OH", "count": 1, "distances_Å": {"Co–O": 1.846}, "Hirshfeld_charge_e": -0.36, "Hirshfeld_spin": 0.15}], "angles_degrees": {"Cl–Co–Cl": [119], "Cl–Co–O": [119, 122]}, "zero_point_energy_eV": 0.389, "harmonic_wavenumbers_cm⁻¹": "79 99 125 190 304 344 584 650 3903", "atoms_Å": "Co 0.000 0.000 0.000; Cl -1.945 -0.418 -1.051; Cl -0.056 0.587 2.169; O 1.590 -0.295 -0.890; H 1.827 -1.212 -1.037"}}], "notes_on_the_results": {"doubts": ["ωB97M-V is 0.36 eV from CCSD(T) for e⁻ + CoCl2(OH) → CoCl2⁻ + OH (and over 0.35 eV for the adiabatic ionisation energy), so the main value is unsure.", "CCSD(T) is unsure, since its triples move it by 0.61 eV for e⁻ + CoCl2(OH) → CoCl2 + OH⁺ + 2 e⁻.", "In the reference determinant of CCSD(T), CoCl(OH)⁻ is a mixture of spins (⟨S²⟩ is 2.20, against 2.00 for a pure triplet), which makes CCSD(T) and B2GP-PLYP-D3(BJ) less sure.", "In the reference determinant of B2GP-PLYP-D3(BJ), CoCl2⁻ is a mixture of spins (⟨S²⟩ is 2.17, against 2.00 for a pure triplet), which makes B2GP-PLYP-D3(BJ) less sure.", "The lowest state of CoCl2(OH) at the anion's structure differs from the anion's by more than one electron's orbital, so a spectrum's first strong band may be another's.", "In r²SCAN-D4 the adiabatic ionisation energy is above the vertical one, by up to 0.91 eV in electronic energy, which a method's own lowest structures and states couldn't give. These are single points on ωB97X-D3(BJ)'s, so at least one of the two values is poor there."]}, "run_times": ["search over shapes, conformers and spins, with the learned potential OrbMol-v2, 2 runs (4 to 5 atoms): 14 to 22 s each on 4 vCPUs (AMD EPYC).", "ωB97X-D3(BJ) relaxations of a neutral species, with its vibrations, and its single points in four functionals and with spin–orbit coupling, and its ions at that structure, its Hartree–Fock orbitals and its dipole in small fields, in PySCF, 5 runs (1 to 5 atoms): 20 to 1,667 s each on 4 vCPUs (AMD EPYC).", "CCSD(T) in a quadruple-zeta basis, in PySCF, 6 runs (5 atoms): 672 to 1,267 s each on 16 vCPUs (AMD EPYC, Intel Xeon).", "search over the ions' shapes, conformers and spins, with the learned potential OrbMol-v2, 3 runs (3 to 5 atoms): 22 to 46 s each on 4 vCPUs (AMD EPYC, Intel Xeon).", "ωB97X-D3(BJ) relaxations of a cation, with its vibrations, and its single points in four functionals and with spin–orbit coupling, in PySCF, 5 runs (1 to 5 atoms): 14 to 1,435 s each on 4 vCPUs (AMD EPYC, Intel Xeon).", "ωB97X-D3(BJ) relaxations of an anion, with its vibrations, and its single points in four functionals and with spin–orbit coupling, in PySCF, 5 runs (1 to 5 atoms): 13 to 1,184 s each on 4 vCPUs (AMD EPYC, Intel Xeon).", "CCSD(T) in a quadruple-zeta basis, in PySCF, 12 runs (3 to 4 atoms): 205 to 584 s each on 8 vCPUs (AMD EPYC, Intel Xeon).", "CCSD(T) in a quadruple-zeta basis, in PySCF, 6 runs (1 to 2 atoms): 6 to 10 s each on 4 vCPUs (AMD EPYC)."]}